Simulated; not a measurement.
{"formula": "Na2Ca2F7", "space_group": "P-4m2", "property": "refractive index and optical absorption", "method": {"name": "r²SCAN by independent particles, moved to HSE06's gap, without excitons, local fields, phonons or spin–orbit coupling", "program": "dft", "known_error": "We have no test on magnets, and in our tests on 54 other crystals with direct gaps over 1.2 eV, it missed the refractive index measured below the gap by 3% on average."}, "notes": ["The onsets share the error of HSE06's gap. We have no test on such magnets, and in our tests on 44 magnetic insulators of 3d metals HSE06 missed the measured gap by 0.7 eV on average.", "The remaining notes are on the crystal's structure and ground state.", "Where the moments lie on non-metals, the gap in r²SCAN can be far narrower than a hybrid functional's.", "r²SCAN can choose the wrong magnetic order, or give one to a crystal that really has none."], "caution": "Some of these results are doubtful; see the notes after them.", "values": {"refractive_index_at_long_wavelengths": 1.73, "electronic_permittivity": 3.23, "refractive_index_at_589_nm": 3.02, "refractive_index_at_589_nm_by_polarisation": {"across c": 1.4, "along c": 6.26}, "birefringence_at_long_wavelengths": 1.013, "birefringence_at_589_nm": 4.86, "abbe_number": null, "onset_of_direct_absorption_at_1_per_μm_eV": 1.79, "onset_above_band_gap_eV": 0.0, "onset_of_direct_absorption_at_10_per_μm_eV": 2.11, "direct_absorption_at_589_nm_per_μm": 9.4, "efficiency_of_an_ideal_solar_cell_0.5_μm_thick_by_direct_absorption_percent": 26.8}, "structure": {"cell": {"a": 3.955, "c": 9.609}, "sites": [["Na", "2g", 0, 0.5, 0.3757], ["Ca", "2g", 0, 0.5, 0.8599], ["F", "1a", 0, 0, 0], ["F", "1b", 0.5, 0.5, 0], ["F", "1c", 0.5, 0.5, 0.5], ["F", "2e", 0, 0, 0.2782], ["F", "2f", 0.5, 0.5, 0.2692]], "relaxed_in": "r²SCAN", "starting_structure": "a calculated one from the Alexandria database"}, "ground_state": {"method": "r²SCAN", "program": "dft", "energy_above_hull_meV_per_atom": 62, "magnetic_order": "ferromagnetic", "kind_of_order_is_decided_in_this_method": false}, "notes_on_the_results": {"notes": ["Every transition is moved up by 1.07 eV, which makes the least direct gap 1.79 eV, as in HSE06. That is also its band gap.", "The transition across r²SCAN's least direct gap, at Z, is weak: its Kane energy 2|p|²/m is 0.29 eV, as a mean over polarisations (0.00 across c and 0.88 along c). No transition at that point up to 3.0 eV higher has a mean Kane energy of 1 eV.", "Some polarisation reaches 1 per μm at 1.79 eV, but from 4.42 to 8.14 eV none does, and only at 8.39 eV do they all. By axis, it is first reached at 8.39 eV across c and 1.79 eV along c. In between, the strongest absorption falls back to 0.00 per μm, at 5.14 eV.", "Up to 9 eV, the mean ε₂, smoothed by 0.1 eV, has a peak of 9.3 at 2.2 eV.", "Light of 589 nm lies above the direct gap, so the index there is the real part of a complex one, which we haven't tested and which can change fast with the wavelength. The mean index doesn't rise from 656 nm to 486, where it is 2.22 and 1.39, so it has no Abbe number.", "The mean indices, the absorption, its onsets and the efficiency are from n and k averaged over the three principal polarisations, whose permittivities are the eigenvalues of the complex tensor. The electronic permittivity is the mean of those eigenvalues in the static limit, and so needn't be the mean index squared. At 589 nm the three polarisations have indices of 1.40, 1.40 and 6.26, and coefficients 4πk/λ of 0.72, 0.72 and 27 per μm. Where the polarisations differ much, a real film or powder can be far from their mean, depending on its grains' size and orientation.", "Sunlight (AM1.5G) offers 19.8 mA/cm² above the band gap of 1.79 eV, of which a film 500 nm thick on a mirror, with no reflection at its front, absorbs 19.5. With only the radiative loss of a perfect absorber with that gap, a film's efficiency would be 26.8%. That is as uncertain as the absorption near the edge.", "At photon energies where a polarisation has a negative ε₁ and an ε₂ under 0.05, it reflects light and hardly absorbs it, so its k counts as zero in the absorption, the onsets and the efficiency.", "The shift exceeds the gap that it corrects, so the strength of the absorption near the edge is uncertain. Where that absorption is strong, the index is uncertain too, even at long wavelengths. In a magnet one shift for all transitions is crude, and those within an ion's own shell, which colour many such crystals, are missing.", "The remaining notes are on the crystal's structure and ground state.", "The magnetic order is undecided, since the lowest states are too close to rank with confidence.", "The gap depends on the order: in r²SCAN and on the same k-points, another state, with opposed spins and no net moment, has a gap that is 0.06 eV wider."]}, "run_times": {"this_property": ["HSE06 single point with band energies (11 atoms, 64 k-points, bands at 1 k-point, spin-polarised): 35 s on 16 vCPUs (Intel Xeon).", "r²SCAN single point with independent-particle optics (11 atoms, 256 k-points, 128-point k-mesh for the optics, 87 bands, k·p interpolation between the k-points, spin-polarised): 83 s on 4 vCPUs (Intel Xeon).", "r²SCAN single point with independent-particle optics (11 atoms, 256 k-points, 1 k-point for the optics, 25 empty bands, spin-polarised): 69 s on 4 vCPUs (Intel Xeon).", "Together these used 19 vCPU-minutes."]}}